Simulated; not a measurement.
{"material": "amorphous Zn₅₄Ge₂₆W₂₀ oxide", "nominal_atomic_percent": {"Ge": 9.77, "O": 62.41, "W": 7.52, "Zn": 20.3}, "how_its_cells_were_made": "The learned potential PET-MAD-S 1.6 cooled 6 melts of about 99 atoms (starting temperature 3000 to 4000 K) at 66 to 87 K/ps, with its pressure corrected to DFT's, to 45% of their starting temperature, and then to 300 K in a few ps. VASP, in r²SCAN+rVV10 without spin, then relaxed each glass's atoms and volume at 0 K. Springs kept the hot anions from pairing. So fast a quench leaves more disorder than a real glass has, and the composition may really crystallise or unmix.", "cell": "Number 4 of 6. One cell's values scatter about the glass's.", "atoms_in_the_cell": {"Ge": 10, "O": 65, "W": 8, "Zn": 21}, "structure": {"method": "A learned potential's quench, last relaxed in r²SCAN+rVV10 by our DFT code.", "cubic_cell_side_angstrom": 10.899, "positions_angstrom": {"Ge": [[8.16, 1.42, 6.77], [4.33, 10.5, 3.21], [10.7, 1.09, 4.98], [8.07, 4.43, 3.37], [7.96, 4.88, 6.47], [4.3, 6.42, 9.58], [4.24, 2.88, 3.18], [4.41, 1.06, 9.2], [3.48, 8.05, 4.69], [8.17, 8.1, 5.72]], "O": [[4.36, 7.3, 3.37], [1.74, 0.17, 2.01], [2.03, 7.62, 5.51], [10.05, 10.74, 0.52], [0.78, 8.25, 1.15], [10.5, 1.58, 3.32], [0.15, 10.71, 8.41], [5.85, 10.33, 4.07], [6.58, 1.16, 6.01], [2.31, 8.91, 7.9], [9.18, 0.53, 5.65], [1.22, 4.87, 6.72], [10.9, 2.66, 8.91], [3.76, 6.19, 7.91], [9.31, 5.29, 7.6], [2.58, 2.73, 3.88], [8.78, 8.14, 1.32], [4.16, 4.02, 1.91], [6.09, 7.37, 1.25], [4.58, 9.81, 1.57], [2.09, 4.42, 9.99], [0.6, 2.69, 0.93], [9.42, 5.03, 2.32], [4.86, 4.99, 10.35], [5.77, 7.33, 9.13], [4.25, 1.21, 2.48], [6.23, 4.59, 6.6], [0.97, 10.72, 5.34], [2.77, 0.87, 8.1], [3.29, 2.92, 6.4], [4.77, 8.49, 5.9], [3.28, 7.33, 10.7], [0.74, 6.92, 8.84], [8.16, 1.02, 8.46], [7.51, 3.73, 8.91], [3.4, 1.82, 10.5], [0.83, 4.51, 4.03], [8.66, 3.08, 6.48], [7.58, 5.79, 0.09], [0.06, 7.22, 3.68], [8.68, 5.11, 4.86], [9.84, 8.18, 6.23], [5.94, 0.83, 10.31], [1.2, 5.71, 1.46], [8.69, 1.93, 10.81], [4.06, 0.28, 5.6], [3.0, 9.55, 3.84], [6.9, 9.31, 10.54], [10.41, 9.73, 3.12], [6.61, 5.21, 2.94], [8.05, 2.73, 3.12], [8.71, 7.56, 9.44], [3.85, 10.29, 9.76], [7.66, 0.2, 2.32], [1.55, 10.1, 10.6], [7.26, 9.49, 6.29], [0.63, 2.39, 5.89], [5.46, 2.77, 4.37], [3.4, 5.25, 5.04], [6.46, 3.16, 0.49], [5.42, 2.32, 8.47], [7.37, 6.77, 6.53], [5.37, 10.56, 7.86], [7.83, 8.04, 4.0], [10.25, 4.94, 10.46]], "W": [[0.14, 5.68, 2.87], [7.07, 2.36, 9.96], [1.85, 10.3, 8.83], [5.53, 10.25, 6.11], [0.54, 3.65, 10.32], [0.38, 9.92, 1.53], [2.23, 4.06, 5.45], [7.67, 7.65, 0.03]], "Zn": [[6.32, 7.1, 3.23], [5.98, 5.05, 1.08], [3.69, 3.62, 0.06], [5.53, 6.41, 7.12], [8.46, 9.43, 2.83], [1.31, 6.98, 10.63], [9.05, 1.57, 1.86], [2.35, 1.06, 6.16], [9.78, 0.73, 9.57], [10.0, 7.25, 7.98], [0.45, 8.81, 5.03], [6.82, 1.37, 3.84], [10.53, 3.66, 7.17], [5.39, 9.2, 9.32], [8.6, 5.23, 9.47], [1.98, 6.84, 7.39], [1.32, 2.06, 2.61], [5.3, 2.89, 6.48], [6.38, 10.63, 0.97], [3.24, 0.19, 0.67], [4.2, 7.84, 1.42]]}}, "density": {"method": "The volume that VASP's r²SCAN+rVV10 gave after the learned potential's quench.", "known_error": "It was 4% from the measured density (root mean square) in 45 oxide glasses and dense films.", "g_per_cm3": 5.91}, "thermal_conductivity": {"method": "Calculated by the harmonic theory of Allen and Feldman, in r²SCAN+rVV10 without spin, by our plane-wave PAW DFT code. That relaxed the cell's atoms again at its volume, to 0.003 eV/Å, and found its force constants by perturbation theory, at 500 eV and Γ. They were interpolated to 4×4×4 wavevectors, with the long-ranged forces of the Born charges. A mode's diffusivity sums its couplings to the others by the heat flux, and we gave that sum's delta function a Gaussian's standard deviation of 0.96 meV, which is four spacings of the lower half of the modes. The modes have Bose–Einstein statistics, and the structure is frozen at every temperature. Anharmonicity, the long free paths of sound waves, any electrons' heat and a film's interfaces are left out.", "known_error": "It usually reads low, and it failed its check on films. For about 55 bulk oxide glasses at room temperature, it gave a median 0.8 of the measured value, and 0.65 to 1.1 for eight in ten. About a quarter of those were measured as diffusivities, which we multiplied by our own heat capacities. For 19 oxide and nitride films the median was 0.8 too, but that range was 0.5 to 1.6, and it predicted the changes between one laboratory's films no better than assuming none. In–Zn and In–Ga–Zn oxides read 0.45 to 0.75, and no oxide of Hf or Zr could be checked. Other temperatures are nearly unchecked, and the cold values can be much lower still, as Si₃N₄'s was at 100 K.", "at_300_k_w_per_m_k": 0.633, "along_x_y_and_z_at_300_k_w_per_m_k": [0.619, 0.619, 0.66], "by_temperature_w_per_m_k": {"100 K": 0.372, "150 K": 0.482, "200 K": 0.552, "250 K": 0.599, "300 K": 0.633, "400 K": 0.675, "500 K": 0.7, "600 K": 0.715}}, "dielectric_response": {"method": "Perturbation theory in r²SCAN+rVV10 by our DFT code, on a shifted 2×2×2 mesh, with the ions' part from the harmonic modes at Γ. One soft mode can dominate that part in a cell.", "known_error": "These weren't themselves checked against measurements. In 356 oxide cells both constants were a median 2% above those of a method in VASP, whose static constant erred by about 25% against measured oxides. That one was 1.6 to 1.8 times too high for five of nine films with much La or Zr, and only 0.4 to 0.6 of the four highest measured constants, those of Nb₂O₅, SrTa₂O₆, LaLuO₃ and a bismuth borate.", "electronic_dielectric_constant": 3.8, "static_dielectric_constant": 11.7, "mean_born_charges_e": {"Ge": 3.5, "O": -1.91, "W": 5.11, "Zn": 2.31}}, "run_times": ["r²SCAN+rVV10 relaxation, perturbation theory with a field and Allen–Feldman sums in our DFT code (104 atoms): 679 s on 16 vCPUs (AMD EPYC)."]}